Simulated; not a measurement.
{"formula": "Ag2CuSnSe3S", "space_group": "Cm", "property": "plasma frequency and Fermi velocity", "method": {"name": "r²SCAN+rVV10", "program": "The DFT code and BoltzTraP2 26.3.1", "known_error": "In our tests on 28 metals, its plasma frequencies missed the measured ones by 13% in the median and were mostly too high, most of all in the magnets Fe and FeSn, at 1.7 and 2.6 times the measured."}, "notes": ["BoltzTraP2 interpolated the bands from 320 irreducible k-points. The sums over the Fermi surface are at 300 K, without spin–orbit coupling. The plasma frequency is Drude's, unscreened. All electrons are taken to have one mean free path λ, which isn't calculated. Correlations that make electrons heavier are left out."], "values": {"plasma_frequency_eV": 2.26, "rms_fermi_velocity_1e5_m_per_s": 2.86, "resistivity_times_mean_free_path_1e-16_ohm_m2": 29.1, "lowest_plasma_frequency_eV": 2.14, "highest_plasma_frequency_eV": 2.4, "resistivity_times_mean_free_path_along_best_axis_1e-16_ohm_m2": 25.5, "resistivity_times_mean_free_path_along_worst_axis_1e-16_ohm_m2": 32.9}, "structure": {"cell": {"a": 7.797, "b": 7.992, "c": 7.308, "beta": 122.24}, "sites": [["Ag", "4b", 0, 0.2336, 0], ["Cu", "2a", 0.4792, 0, 0.4807], ["Sn", "2a", 0.9932, 0, 0.4888], ["Se", "2a", 0.6059, 0, 0.2463], ["Se", "4b", 0.1088, 0.2664, 0.7221], ["S", "2a", 0.1392, 0, 0.2648]], "relaxed_in": "r²SCAN+rVV10", "starting_structure": "a calculated one from the Open Quantum Materials Database"}, "ground_state": {"method": "r²SCAN+rVV10", "program": "dft", "energy_above_hull_meV_per_atom": 48, "magnetic_order": "none"}, "notes_on_the_results": {"notes": ["The plasma frequency is 2.40 eV at 16° from a, 2.24 at 16° from the normal to the ab plane and 2.14 along b, with a root mean square of 2.26. On their own k-mesh, these sums have 0.58 states per eV and atom at the Fermi level.", "The resistivity times λ is 25.5 × 10⁻¹⁶ Ω m² at 12° from a, 29.8 at 12° from the normal to the ab plane and 32.9 along b, with a harmonic mean of 29.1."]}, "run_times": {"this_property": ["r²SCAN+rVV10 single point with band energies, 3 runs (8 atoms, 245 k-points): from 18 s (bands at 113 k-points) to 30 s (bands at 320 k-points) on 16 vCPUs (AMD EPYC), summing to 72 s.", "BoltzTraP2, band interpolation and Boltzmann transport, 2 runs (8 atoms, 3 bands): 3 s (113 irreducible k-points) and 3 s (320 irreducible k-points) on 4 vCPUs (AMD EPYC).", "Together these used 20 vCPU-minutes."]}}